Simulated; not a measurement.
{"formula": "CuAu12Al6", "space_group": "R-3", "property": "optical response and colour of a metal", "method": {"name": "r²SCAN", "program": "dft", "known_error": "In our tests on 21 metals, its reflectance near 633 nm missed the measured one by 4 percentage points in the median, but by 19 to 28 in copper, TiN and AuAl₂, and in an earlier test by 38 in VN."}, "notes": ["The spectrum is that of independent particles, without local fields or spin–orbit coupling. The free electrons' damping isn't calculated, but taken as 0.1 eV. The transitions between bands are smeared by 0.1 eV, and their lifetimes, which would smooth peaks and dips, are left out.", "A reflectance is a flat surface's at normal incidence, and the colour is that of its mirror reflection in daylight. They and ε are means over polarisations. The film is free-standing and has that mean ε, and the sunlight is AM1.5G. The sphere is far smaller than the wavelength, and a value for a range is a mean over photon energy.", "r²SCAN puts the filled d bands of Au too high, so any transitions from them begin too low, in a true metal by some tenths of an eV.", "The lowest plasmon is taken as the first energy at which ε₁ rises through zero with an ε₂ under 2, or under 5 if that zero is sharp."], "caution": "The crystal's structure or ground state is in some doubt; see the notes after the results.", "structure": {"cell": {"a": 12.746, "c": 6.894}, "sites": [["Cu", "3a", 0, 0, 0], ["Au", "18f", 0.0333, 0.1497, 0.3277], ["Au", "18f", 0.0539, 0.237, 0.9152], ["Al", "18f", 0.0472, 0.7489, 0.4254]], "relaxed_in": "r²SCAN", "starting_structure": "a calculated one from the Alexandria database"}, "values": {"unscreened_plasma_energy_of_free_electrons_eV": 4.71, "least_unscreened_plasma_energy_over_polarisations_eV": 4.64, "polarisation_of_plasmon_and_onset": "none, as they are those of the mean ε", "lowest_plasmon_eV": null, "interband_onset_eV": null, "reflectance_percent": {"450 nm": 68, "550 nm": 71, "633 nm": 72, "650 nm": 72}, "permittivity_at_633_nm": {"ε1": -16, "ε2": 21}, "interband_ε2": {"0.5 eV": 156, "0.75 eV": 86, "1 eV": 51, "1.25 eV": 37, "1.5 eV": 28, "2 eV": 20, "3 eV": 8.7, "5 eV": 5.1}, "plasmonic_quality_−ε1/ε2_at_633_nm": 0.77, "colour_CIELAB": {"L*": 88, "a*": -1, "b*": 2, "C*": 2}, "sunlight_absorbed_by_an_opaque_piece_percent": 25, "daylight_through_a_10_nm_film_percent": 21, "width_of_hyperbolic_range_eV": 0.0, "absorption_of_a_small_sphere_in_water_um2_per_um3": {"400 to 700 nm": 15, "700 to 1350 nm": 2.9}, "mean_interband_ε2_from_800_to_2500_nm": 63}, "ground_state": {"method": "r²SCAN", "program": "dft", "energy_above_hull_meV_per_atom": 82, "magnetic_order": "none"}, "notes_on_the_results": {"notes": ["The free electrons' plasma energy is 4.71 eV (4.6 across c and 4.8 along c). The mean ε₁ first rises through zero at 8.69 eV, but with an ε₂ of 2.7 that is too damped to count as a plasmon. With such a loss a zero counts only if its width is under a fifth of its energy, and this one's width is more than that energy. The mean ε has no plasmon up to 21 eV.", "The mean ε₂ of the transitions between bands is already over 1 at 0.3 eV, the lowest energy that is looked at, so no onset is given.", "The absorption of a small sphere of it in water has no strong, clear peak between 0.5 and 5 eV, but rises to 93 μm² per μm³ by 5 eV. The sphere's plasmon needs ε₁ near −3.5 and a small ε₂.", "The remaining notes are on the crystal's structure and ground state.", "The crystal's relaxation moved far from the starting structure."]}, "run_times": {"this_property": ["r²SCAN single point with independent-particle optics (19 atoms, 224 k-points, 230 bands, k·p interpolation between the k-points): 2.1 min on 16 vCPUs (Intel Xeon)."]}}